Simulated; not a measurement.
{"formula": "WCrRh6", "space_group": "P4/mmm", "property": "magnetocrystalline anisotropy and orbital moments", "method": {"name": "r²SCAN with spin–orbit coupling, in the projected form, by second variation, summed by tetrahedra", "program": "dft", "known_error": "On 20 ferromagnetic metals in our tests, given their measured structures and orders, it had the measured easy direction for 16 and the anisotropy constant within a factor of two for 10, but another order can reverse its sign. r²SCAN has no unique form for spins that can tilt. On 60 random magnets with small cells, in the DFT code but with smearing, older PAW data and coarser k-meshes, the spin–orbit part in its multicollinear form, which we trust less, differed from the projected form's by a median of 21%, and had the other sign for 6. In the projected form, second variation came within 10% of self-consistent runs for 56 of the 58 of those that had both."}, "notes": ["With so heavy an element, second variation can be a third off a self-consistent result.", "The anisotropy is for 0 K, and includes the dipolar energy. We haven't tested the orbital moments against measurements.", "An element's sites are numbered as they come in the structure.", "The remaining notes are on the crystal's structure and ground state.", "r²SCAN puts the magnetic metals Cr, Fe and Co too low in energy beside many of their compounds, so one that has been made can seem unstable, most of all where that element is among its competing phases.", "A non-collinear magnetic order, of which none was calculated, may be lower.", "r²SCAN can give a metal moments that are too large, or that the real one lacks, and can choose the wrong order."], "values": {"anisotropy_constant_MJ_per_m3": -0.64, "anisotropy_energy_meV_per_magnetic_atom": -0.44, "easy_plane_at_right_angles_to": "c", "direction_is_clear_of_the_k_point_error": true, "field_that_turns_it_out_of_the_plane_T": 6.8, "spin_magnetisation_T": 0.24, "orbital_moments_μB": {"spins along c": {"W": -0.01, "Cr": 0.014, "Rh1": 0.02, "Rh2": 0.017}, "spins along a": {"W": -0.025, "Cr": 0.015, "Rh1": 0.018, "Rh2": 0.018}}}, "structure": {"cell": {"a": 5.39, "c": 3.813}, "sites": [["W", "1a", 0, 0, 0], ["Cr", "1c", 0.5, 0.5, 0], ["Rh", "2f", 0, 0.5, 0], ["Rh", "4k", 0.2487, 0.2487, 0.5]], "relaxed_in": "r²SCAN", "starting_structure": "a calculated one from the Alexandria database"}, "ground_state": {"method": "r²SCAN", "program": "dft", "energy_above_hull_meV_per_atom": 8, "magnetic_order": "ferromagnetic"}, "notes_on_the_results": {"notes": ["Spin–orbit coupling is added to the collinear state by second variation. In r²SCAN the spin moments within atomic spheres are W 0.10, Cr 2.85, Rh1 −0.15, Rh2 −0.13 μB.", "The spins lie in the plane at right angles to c. Along c they cost 0.44 meV per magnetic atom more, so K = −0.64 MJ/m³, to within about 0.09 from the k-points and how they are summed.", "In meV per magnetic atom, the energy along a less that along c is made of −0.338 from spin–orbit coupling in second variation with smearing, −0.122 from removing the smearing and +0.016 from the dipolar fields between the atoms (without a sample's shape). Half the change in each element's spin–orbit energy is W −0.252, Cr −0.013, Rh −0.020. That splits what two elements cause together equally between them, and would add up to the first part if second order were exact.", "Orbital moments are means over a site's atoms, projected on orthogonalised (Löwdin) atomic orbitals, in second variation, and positive where parallel to the atom's spin.", "As a magnet it has no easy axis, and so no magnetic hardness.", "The dipolar part is summed over the spin density of the run without spin–orbit coupling. It leaves out each atom's field on itself, taking an atom to be all the points that lie nearest to it.", "In its projected form, r²SCAN sees the spin density only along the direction that is being tested, so a tilt of the spins away from that direction has no exchange field.", "The finest k-mesh has 11,664 points. The directions' energies are summed on it by tetrahedra, which have no smearing but converge more slowly with the k-mesh. The density, the spin and orbital moments and the elements' shares have a Gaussian smearing of 0.1 eV. The PAW data and the cutoff, of 528 eV, are the defaults of the DFT code."]}, "run_times": {"this_property": ["r²SCAN single point (8 atoms, 432 k-points, spin-polarised): 27 s on 4 vCPUs (Intel Xeon).", "NumPy and SciPy, dipolar sum over the spin density: 5 s on 4 vCPUs (Intel Xeon).", "r²SCAN single point with force-theorem magnetic anisotropy, continued from the converged state, 2 runs (8 atoms, 432 k-points, spin-polarised): 3.3 min (3,456-point k-mesh for the non-self-consistent bands) and 6.0 min (11,664-point k-mesh for the non-self-consistent bands) on 4 vCPUs (Intel Xeon).", "Together these used 39 vCPU-minutes."]}}